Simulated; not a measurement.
{"formula": "MnRu4Al5", "space_group": "P4/mmm", "property": "altermagnetism and spin splitting", "method": {"name": "r²SCAN", "program": "dft", "known_error": "Its classing of a given order agreed with a second analysis for all 137 antiferromagnets in our tests, so it is as sure as the calculated order and structure."}, "notes": ["In the calculated order, spins are opposed in all of the Mn–Mn pairs at 3.02 Å and in none at 4.28 Å. The real crystal's pattern can be another.", "The remaining notes are on the crystal's structure and ground state.", "r²SCAN can give a metal moments that are too large, or that the real one lacks, and can choose the wrong order."], "values": {"is_altermagnet": false, "largest_spin_moment_within_a_sphere_μB": 3.56}, "structure": {"cell": {"a": 3.025, "c": 14.723}, "sites": [["Mn", "1a", 0, 0, 0], ["Ru", "2g", 0, 0, 0.1964], ["Ru", "2g", 0, 0, 0.3994], ["Al", "1d", 0.5, 0.5, 0.5], ["Al", "2h", 0.5, 0.5, 0.1091], ["Al", "2h", 0.5, 0.5, 0.3006]], "relaxed_in": "r²SCAN", "starting_structure": "a calculated one from the Alexandria database"}, "ground_state": {"method": "r²SCAN", "program": "dft", "energy_above_hull_meV_per_atom": 52, "magnetic_order": "antiferromagnetic"}, "notes_on_the_results": {"notes": ["It isn't an altermagnet, since a translation takes one spin's atoms to the other's, which makes the two spins' bands the same at every k-point. None of the orders that were searched is one."]}}